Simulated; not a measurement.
{"formula": "Tl6TeO6", "space_group": "R-3", "property": "infrared spectrum", "method": {"name": "r²SCAN, from the harmonic vibrations at Γ and the Born charges", "program": "dft", "known_error": "In our tests of r²SCAN on 200 measured infrared and Raman lines of 41 crystals, half of the frequencies were within 1.6% and nine in ten within 7%, soft ones worst, but no intensity was compared with a measurement."}, "notes": ["By symmetry, the optical modes are 6Ag + 6Eg, seen in Raman spectra alone; and 6Au + 6Eu, seen in infrared spectra alone.", "Only a few kinds of bond are examined in naming a mode's motion, so it may also stretch others.", "The lines are at their harmonic, transverse frequencies. Stability away from Γ wasn't calculated. Intensities are areas, averaged over directions and for a mole of the formula as it's written. A relative one has the largest as 100, and is null where symmetry forbids the line. Brackets give the direction of the field that is absorbed. Only the main shares of the kinetic energy are given.", "The values leave out spin–orbit coupling.", "The remaining notes are on the crystal's structure and ground state.", "The gap in r²SCAN is typically 20 to 30% too narrow, by our tests."], "caution": "The crystal's structure or ground state is in some doubt; see the notes after the results.", "values": {"infrared_active_lines": 12, "strongest_line_cm-1": 352, "its_intensity_km_per_mol": 3324, "total_intensity_km_per_mol": 9874, "highest_polar_longitudinal_frequency_cm-1": 572, "lines": [{"frequency_cm-1": 30, "symmetry": "Ag", "relative_intensity": null, "raman_active": true, "kinetic_energy": "Tl 100%"}, {"frequency_cm-1": 36, "symmetry": "Eg", "relative_intensity": null, "raman_active": true, "kinetic_energy": "Tl 95%"}, {"frequency_cm-1": 40, "symmetry": "Au (∥ c)", "relative_intensity": 2, "raman_active": false, "kinetic_energy": "Tl 95%"}, {"frequency_cm-1": 49, "symmetry": "Eu (⊥ c)", "relative_intensity": 3, "raman_active": false, "kinetic_energy": "Tl 91%"}, {"frequency_cm-1": 49, "symmetry": "Eg", "relative_intensity": null, "raman_active": true, "kinetic_energy": "Tl 99%"}, {"frequency_cm-1": 57, "symmetry": "Eu (⊥ c)", "relative_intensity": 0, "raman_active": false, "kinetic_energy": "Tl 97%"}, {"frequency_cm-1": 60, "symmetry": "Ag", "relative_intensity": null, "raman_active": true, "kinetic_energy": "Tl 100%"}, {"frequency_cm-1": 68, "symmetry": "Au (∥ c)", "relative_intensity": 0, "raman_active": false, "kinetic_energy": "Tl 98%"}, {"frequency_cm-1": 87, "symmetry": "Eg", "relative_intensity": null, "raman_active": true, "kinetic_energy": "Tl 99%"}, {"frequency_cm-1": 91, "symmetry": "Ag", "relative_intensity": null, "raman_active": true, "kinetic_energy": "Tl 96%"}, {"frequency_cm-1": 111, "symmetry": "Eu (⊥ c)", "relative_intensity": 41, "raman_active": false, "kinetic_energy": "Te 38%, O 37%, Tl 24%", "motion": "shifts TeO₆ groups"}, {"frequency_cm-1": 124, "symmetry": "Au (∥ c)", "relative_intensity": 20, "raman_active": false, "kinetic_energy": "Te 49%, O 30%, Tl 21%", "motion": "shifts TeO₆ groups"}, {"frequency_cm-1": 155, "symmetry": "Ag", "relative_intensity": null, "raman_active": true, "kinetic_energy": "O 96%", "motion": "turns TeO₆ groups"}, {"frequency_cm-1": 175, "symmetry": "Eg", "relative_intensity": null, "raman_active": true, "kinetic_energy": "O 94%", "motion": "turns TeO₆ groups"}, {"frequency_cm-1": 260, "symmetry": "Au (∥ c)", "relative_intensity": 6, "raman_active": false, "kinetic_energy": "O 98%", "motion": "bends TeO₆ groups"}, {"frequency_cm-1": 291, "symmetry": "Eu (⊥ c)", "relative_intensity": 5, "raman_active": false, "kinetic_energy": "O 94%", "motion": "bends TeO₆ groups"}, {"frequency_cm-1": 352, "symmetry": "Eu (⊥ c)", "relative_intensity": 100, "raman_active": false, "kinetic_energy": "O 67%, Te 32%", "motion": "bends TeO₆ groups"}, {"frequency_cm-1": 375, "symmetry": "Eg", "relative_intensity": null, "raman_active": true, "kinetic_energy": "O 100%", "motion": "bends TeO₆ groups"}, {"frequency_cm-1": 381, "symmetry": "Ag", "relative_intensity": null, "raman_active": true, "kinetic_energy": "O 100%", "motion": "bends TeO₆ groups"}, {"frequency_cm-1": 383, "symmetry": "Au (∥ c)", "relative_intensity": 59, "raman_active": false, "kinetic_energy": "O 71%, Te 28%", "motion": "bends TeO₆ groups"}, {"frequency_cm-1": 496, "symmetry": "Eg", "relative_intensity": null, "raman_active": true, "kinetic_energy": "O 100%", "motion": "stretches Te–O antisymmetrically"}, {"frequency_cm-1": 535, "symmetry": "Au (∥ c)", "relative_intensity": 15, "raman_active": false, "kinetic_energy": "O 91%", "motion": "stretches Te–O antisymmetrically"}, {"frequency_cm-1": 543, "symmetry": "Eu (⊥ c)", "relative_intensity": 46, "raman_active": false, "kinetic_energy": "O 90%", "motion": "stretches Te–O antisymmetrically"}, {"frequency_cm-1": 634, "symmetry": "Ag", "relative_intensity": null, "raman_active": true, "kinetic_energy": "O 100%", "motion": "stretches Te–O symmetrically"}]}, "structure": {"cell": {"a": 9.647, "c": 9.426}, "sites": [["Tl", "18f", 0.0507, 0.2364, 0.6707], ["Te", "3a", 0, 0, 0], ["O", "18f", 0.1657, 0.1654, 0.8809]], "relaxed_in": "r²SCAN", "starting_structure": "a calculated one from the Materials Project"}, "ground_state": {"method": "r²SCAN", "program": "dft", "energy_above_hull_meV_per_atom": 0, "magnetic_order": "none"}, "notes_on_the_results": {"notes": ["The Born charges, as means over directions and each element's atoms, are 1.94 for Tl, 5.20 for Te and −2.81 for O. A line's dipole needn't follow from the mean Born charges, since their principal values run from 1.14 to 2.51 for Tl and from −3.30 to −2.20 for O.", "The remaining notes are on the crystal's structure and ground state.", "The crystal's relaxation moved far from the starting structure."]}, "run_times": {"this_property": ["r²SCAN DFPT Γ-point phonons, permittivity and Born charges with their ground state (13 atoms, 81 k-points, further k-points of its own for the field's response): 41 s on 16 vCPUs (AMD EPYC)."]}}